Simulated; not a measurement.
{"formula": "KNa2ZnF5", "space_group": "Immm", "property": "electric field gradients and quadrupole couplings", "method": {"name": "r²SCAN", "program": "dft", "known_error": "In our tests on 74 crystals, 83 quadrupole couplings of various elements lay typically 10% from the measured ones, and within 25% four times in five, though small ones can be far off."}, "notes": ["The gradients are for atoms at rest. Vzz is the tensor's principal value of largest size. A coupling is the size of eQVzz/h, for the isotope's tabulated quadrupole moment Q (Stone, IAEA, INDC(NDS)-0833, 2021). A site's number counts its element's sites in the structure's order.", "The remaining notes are on the crystal's structure and ground state.", "The gap of a halide in r²SCAN is typically 25 to 35% too narrow, by our tests."], "caution": "Some of these results are doubtful; see the notes after them.", "values": {"sites": {"K": {"Vzz_1e21_V_per_m2": 1.71, "asymmetry": 0.39, "isotope": "39K", "quadrupole_coupling_size_MHz": 2.49, "highest_NQR_line_MHz": 1.28}, "Na": {"Vzz_1e21_V_per_m2": 0.89, "asymmetry": 0.81, "Vzz_axis": "along a", "isotope": "23Na", "quadrupole_coupling_size_MHz": 2.23, "highest_NQR_line_MHz": 1.23}, "Zn": {"Vzz_1e21_V_per_m2": -1.0, "asymmetry": 0.72, "isotope": "67Zn", "quadrupole_coupling_size_MHz": 2.94, "highest_NQR_line_MHz": 0.814}, "F1": {"Vzz_1e21_V_per_m2": 8.06, "asymmetry": 0.09}, "F2": {"Vzz_1e21_V_per_m2": 4.32, "asymmetry": 0.3}}}, "structure": {"cell": {"a": 3.925, "b": 5.753, "c": 10.922}, "sites": [["K", "2a", 0, 0, 0], ["Na", "4j", 0.5, 0, 0.2868], ["Zn", "2c", 0.5, 0.5, 0], ["F", "2d", 0.5, 0, 0.5], ["F", "8l", 0, 0.2388, 0.3639]], "relaxed_in": "r²SCAN", "starting_structure": "a calculated one from the Alexandria database"}, "ground_state": {"method": "r²SCAN", "program": "dft", "energy_above_hull_meV_per_atom": 44, "magnetic_order": "none"}, "notes_on_the_results": {"notes": ["Where the asymmetry is near 1, Vzz's sign and axis say little."]}, "run_times": {"this_property": ["r²SCAN single point with electric field gradients (9 atoms, 320 k-points): 17 s on 4 vCPUs (Intel Xeon)."]}}